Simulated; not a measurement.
{"formula": "La2CuRhO6", "space_group": "P2_1/c", "property": "magnetic ground state among collinear orders", "method": {"name": "r²SCAN", "program": "dft", "known_error": "On oxides and halides that come out as metals without a U in our tests, it told rightly whether a magnet has a net moment or is an antiferromagnet in 25 of 44, and gave moments to 32 of 38 that have no magnetic order. Its competing phases and elements may have used any of our builds. Put on one zero, their energies agreed within 0.13 meV per atom in nine of ten, but about one magnetic run in fifty ended in another state."}, "notes": ["The moments are spins alone, and a site's is that within a sphere whose radius is about 0.4 of its atom's shortest bond. That holds only a third to three quarters of a 4d or 5d ion's spin.", "A label such as O1 counts that element's sites, in the structure's order.", "Without a U, r²SCAN can turn an insulating oxide or halide with moments into a metal.", "r²SCAN can give a metal moments that are too large, or that the real one lacks, and can choose the wrong order."], "caution": "Some of these results are doubtful; see the notes after them.", "structure": {"cell": {"a": 5.547, "b": 5.619, "c": 9.614, "beta": 125.3}, "sites": [["La", "4e", 0.2594, 0.0489, 0.7497], ["Cu", "2a", 0, 0, 0], ["Rh", "2d", 0.5, 0, 0.5], ["O", "4e", 0.1651, 0.0158, 0.2491], ["O", "4e", 0.2499, 0.7056, 0.0441], ["O", "4e", 0.3404, 0.2084, 0.0451]], "relaxed_in": "r²SCAN", "starting_structure": "a calculated one from the Materials Project"}, "values": {"magnetic_order": "ferromagnetic", "kind_of_order_is_decided_in_this_method": true, "net_moment_μB_per_formula_unit": 2.0, "magnetisation_T": 0.19, "site_moments_μB": {"Cu": 0.79, "Rh": 0.37, "O1": 0.12, "O2": 0.12, "O3": 0.13}, "spin_polarisation_at_fermi_level_percent": -100, "whole_band_gap_of_the_insulating_spin_eV": 2.21, "list_of_orders": [{"order": "parallel spins", "energy_meV_per_magnetic_atom": 0}, {"order": "spins opposed in half of the Cu–Rh pairs at 3.92 Å, none at 3.95 Å and none of the Cu–Cu pairs at 5.55 Å", "energy_meV_per_magnetic_atom": 23}, {"order": "spins opposed in all of the Cu–Rh pairs at 3.92 Å, none at 3.95 Å and none of the Cu–Cu pairs at 5.55 Å (0.2 μB on Rh)", "energy_meV_per_magnetic_atom": 29}]}, "ground_state": {"method": "r²SCAN", "program": "dft", "energy_above_hull_meV_per_atom": 0}, "notes_on_the_results": {"notes": ["By their coarse meshes of k-points, the list's energies can be several meV off.", "The polarisation is averaged over about 0.1 eV, and is negative since it favours the minority spin.", "The pairs that O bridges at over 140° are Cu–O–Rh at 3.92 Å (153°) and 3.95 Å (152°).", "This is the lowest state found from 19 collinear starts. The list's distances and energies, per Cu or Rh atom, are from rougher runs with fewer k-points, on the structure relaxed from parallel spins. With the two compared states relaxed and with the full k-points, the best other state of short period (spins opposed in all of the Cu–Rh pairs at 3.92 Å, none at 3.95 Å and none of Cu–Cu at 5.55 Å) lies 28 meV per Cu or Rh atom higher. An order that turns over less often, as with two layers up and two down, or unevenly, as with one spin in four, lies closer to parallel spins, at +22 meV per Cu or Rh atom with the full k-points, but isn't counted as the best other state. The list leaves out further states, from +30 up.", "It is a half-metal, with its gap in the majority spin.", "The ground state leaves out spin–orbit coupling, which is strong on Rh, and can change or remove the moments, and with them the order and any gap."]}}